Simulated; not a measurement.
{"formula": "Ba2BiScO5", "space_group": "Cmc2_1", "property": "second-order optical susceptibility", "method": {"name": "r²SCAN perturbation theory to third order, for the electrons at low frequency with the ions held", "program": "The DFT code, with our own scripts for the figures over directions", "known_error": "In our tests on 17 crystals with gaps over 1.5 eV in r²SCAN, a main entry was typically 15% from the one measured with infrared light and at worst 3 times it, in NaNO₂, and small entries were far rougher."}, "notes": ["The response has local fields but no excitons, and keeps r²SCAN's own gap, which is about 2.4 eV on its k-mesh, though a mesh can miss the band edges.", "d is half of χ⁽²⁾, in Voigt's notation with x, y and z along a, b and c. Symmetry, and Kleinman's at low frequency, gives the entries that aren't listed, and all change sign in the inverted crystal.", "A powder's d is Kurtz and Perry's root mean square over orientations, which ignores phase matching. The largest d is a size, without its sign.", "Where a cation has a lone pair, as Pb, Bi and Sn can, r²SCAN can greatly overstate the polar distortion, as it did in PbTiO₃ and Sn₂P₂S₆.", "The tests that give the known error had no compound of Bi.", "The values leave out spin–orbit coupling.", "The remaining notes are on the crystal's structure and ground state.", "With spin–orbit coupling a gap in r²SCAN is usually too narrow, so it needn't be nearer the real one than the gap without."], "caution": "Some of these results are doubtful; see the notes after them.", "values": {"powder_d_pm_per_V": 3.08, "largest_d_with_pump_and_harmonic_polarised_alike_pm_per_V": 4.25, "light_polarised_for_that_d": "at θ = 59° from z and φ = 0° from x", "d_pm_per_V": {"d31": -4.15, "d33": 3.41, "d32": -2.01}, "refractive_indices_for_light_polarised": {"along a": 2.263, "along b": 2.15, "along c": 2.071}, "miller_ratio_pm_per_V": 0.062}, "structure": {"cell": {"a": 3.636, "b": 15.029, "c": 11.19}, "sites": [["Ba", "4a", 0, 0.1057, 0], ["Ba", "4a", 0, 0.1351, 0.3874], ["Bi", "4a", 0, 0.2118, 0.6801], ["Sc", "4a", 0, 0.4712, 0.2291], ["O", "4a", 0, 0.0655, 0.6557], ["O", "4a", 0, 0.286, 0.0397], ["O", "4a", 0, 0.3293, 0.3048], ["O", "4a", 0, 0.3995, 0.6796], ["O", "4a", 0, 0.4932, 0.8986]], "relaxed_in": "r²SCAN", "starting_structure": "a calculated one from the Alexandria database"}, "ground_state": {"method": "r²SCAN", "program": "dft", "energy_above_hull_meV_per_atom": 99, "magnetic_order": "none"}, "notes_on_the_results": {"notes": ["Miller's ratio is the powder's d over the cube of the mean linear susceptibility. The run bounds its own numerical error at 0.02 pm/V in an entry of d.", "A vibration at Γ is imaginary, at 125i cm⁻¹, so in r²SCAN the crystal would distort, unless zero-point motion or heat holds it. The values are for the structure as it stands.", "The remaining notes are on the crystal's structure and ground state.", "Without spin–orbit coupling, a wide gap in r²SCAN of an oxide of Bi is typically within about 10% of the measured edge of absorption."]}, "run_times": {"this_property": ["r²SCAN DFPT Raman tensors and χ⁽²⁾ with their ground state (18 atoms, 98 k-points, further k-points of its own for the field's response): 2.0 min on 16 vCPUs (Intel Xeon)."]}}